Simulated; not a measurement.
{"material": "amorphous SiO₂/largely crystalline HfO₂ with an oxide layer of Tm", "family": "dipole layers between amorphous silica and largely crystalline hafnia", "design": {"dopant": "Tm", "codopant": null, "share": 50}, "added_cations_1e14_per_cm2": {"Tm": 7.26}, "method": "Learned potentials made this structure. NEP89 quenched the two films, and PET-MAD relaxed them, and then, with every mass set to 25 u, melted the middle of the stack at 5000 K, held it at 3200 K for 4.5 ps, cooled it to 1400 K in 9 ps and then to 100 K, and relaxed it. r²SCAN in our DFT code at 500 eV (PAW, Γ point, dipole correction) then relaxed it for up to 12 steps, towards 0.12 eV/Å. Atoms tagged 0 stayed where the potentials put them, and those tagged 2 moved as one body. The undoped stacks' and crystalline oxides' values were calculated beforehand in our DFT code, with the same PAW files. A threshold shift is the vacuum step of a blank, which is the same stack with a layer of HfO₂, less this stack's. The learned potential is poor for open 4f shells, so it melted Lu in place of Tm, and only the DFT relaxation tells the two apart. There Tm is trivalent, with its 4f electrons held in the core, so their levels are left out of the gap.", "check_against_measurements": "This method missed its check: for six elements, differences between mean shifts were 0.32 V off, where 0.25 was allowed and predicting no change gives 0.44. That supports a large change's direction, and not its size. The other quantities are unchecked. No measured shift was compared for Tm.", "limits": "There is no silicon channel, gate metal or fixed charge, and the layer was put at the interface by hand. The potentials have no explicit long-range electrostatics. PET-MAD's energies favour large dipoles more than r²SCAN's do, so it probably exaggerates differences between layers. The slab's free faces can set its gap. The melt's height is fixed by an assumed volume for each oxide, which the added thickness mostly repeats.", "note": "This is one small glass. Its step scatters from glass to glass by 0.6 to 1.2 V, depending on the layer, so only the mean of many is a prediction. A state's shares are as our DFT code divides it among the atoms, and another division would give other shares.", "caution": "Some of these results are doubtful; see the notes after them.", "zero_of_the_shifts": "The blank only adds HfO₂ to HfO₂, which should shift nothing, yet its vacuum step lies 0.26 ± 0.05 V from that of the stack with no layer, for an unknown cause. So the zero of these shifts is unsure by about that much, and those from the blank were mostly more negative than the measured ones.", "threshold_shift_of_all_cells_V": {"mean": -0.266, "standard_error": 0.083, "cells": 126, "mean_from_the_stack_with_no_layer": -0.01}, "r2SCAN": {"vacuum_step_hafnia_less_silica_eV": -2.345, "slab_gap_eV": 3.355, "highest_filled_state_shares": {"O": 0.95, "Si": 0.02, "Hf": 0.0, "Tm": 0.03}, "lowest_empty_state_shares": {"O": 0.37, "Si": 0.0, "Hf": 0.62, "Tm": 0.0}, "threshold_shift_V": 0.568, "largest_force_left_eV_per_angstrom": 0.089, "dopants": {"Tm": {"effective_coordination_number": 4.98, "oxygen_bond_angstrom": 2.185, "share_of_its_oxygens_on_Si": 0.55, "share_of_its_oxygens_on_Hf": 0.48}}, "Si_O_Si_bridges": 38, "oxygens_on_one_Si": 20, "O_O_bonds": 0}, "structure_from_the_learned_potentials": {"cell_angstrom": [10.5, 10.5, 30.0], "elements": "O O Si O Si Si Si O O O O Si O O O O O O O Si O Si O Si O Si Si O O Si O Si O O O O O Si O O Si O Si Si O O Si O O O O Si Si O O O Si O Si O O O O O O O O Si O Si Si O O O O O Hf O O Hf Hf Hf O O Hf O O O O O Hf O O Hf Hf Hf Hf O O O O O Hf O Hf O O O Hf O O O O O O O Hf Hf Hf Hf Hf O Hf Hf O O O O O O Hf O O Hf O O O Hf O O Hf O O O O O O Tm O O O O Tm O Tm Tm Tm O Tm Tm Tm O O O", "tags": "10101110010010010110101010010010010000111011101000000100111001110110001011212111111121122221121212111121122121122222111111212111111121111221111111111111111111111111", "positions_angstrom": [[3.562, 1.574, 10.34], [4.858, 1.587, 7.843], [4.847, 6.665, 9.705], [4.294, 5.002, 6.921], [10.275, 5.318, 14.809], [2.88, 2.125, 11.814], [1.536, 9.24, 15.088], [9.667, 4.363, 6.326], [8.791, 8.791, 8.469], [4.062, 1.681, 12.868], [9.619, 6.216, 7.989], [8.195, 3.984, 6.946], [3.758, 5.708, 10.392], [8.882, 0.385, 5.374], [7.023, 5.058, 6.59], [6.8, 0.738, 11.16], [2.601, 3.229, 6.11], [3.085, 3.737, 11.79], [6.702, 4.047, 10.562], [2.325, 1.642, 6.211], [1.725, 8.402, 16.433], [7.65, 1.052, 6.22], [7.765, 8.863, 11.689], [9.894, 7.629, 8.725], [3.138, 6.319, 15.544], [5.708, 5.776, 7.178], [1.197, 8.036, 6.45], [9.48, 6.643, 12.596], [0.794, 8.129, 8.047], [0.125, 5.529, 6.895], [5.674, 7.469, 10.794], [8.999, 10.402, 8.475], [2.305, 1.253, 7.814], [2.233, 0.246, 15.008], [0.942, 1.291, 5.468], [7.701, 0.554, 7.772], [5.988, 5.991, 8.766], [3.509, 1.893, 8.72], [6.867, 7.103, 13.224], [5.299, 9.168, 12.715], [2.738, 5.296, 11.549], [0.524, 9.231, 5.597], [6.319, 8.14, 12.096], [2.462, 6.759, 14.117], [1.416, 1.712, 12.214], [8.339, 3.732, 8.543], [6.015, 4.944, 16.895], [3.242, 3.494, 8.73], [4.696, 9.592, 7.286], [5.389, 7.23, 6.516], [7.774, 2.646, 6.167], [4.857, 0.524, 6.585], [4.173, 8.086, 7.194], [9.097, 5.251, 10.495], [3.883, 7.493, 8.688], [3.593, 0.827, 5.602], [8.253, 3.908, 10.167], [10.466, 9.316, 14.803], [10.147, 6.206, 11.226], [1.544, 5.079, 7.555], [6.196, 0.616, 5.687], [8.934, 2.794, 11.121], [9.671, 4.128, 13.865], [10.253, 7.517, 10.282], [0.556, 6.672, 5.829], [9.128, 0.192, 10.056], [1.158, 5.536, 11.305], [10.387, 0.167, 5.954], [2.803, 8.039, 6.333], [2.924, 4.26, 7.325], [8.166, 10.463, 11.376], [10.269, 0.291, 7.565], [5.074, 2.719, 21.487], [8.616, 1.106, 21.78], [6.158, 4.491, 22.802], [4.524, 8.968, 15.8], [1.883, 6.237, 23.779], [5.096, 6.209, 21.4], [4.702, 5.866, 17.463], [5.492, 6.52, 19.287], [5.209, 2.67, 19.203], [1.464, 1.916, 15.954], [0.489, 1.018, 19.824], [8.634, 7.987, 21.82], [9.568, 0.989, 23.556], [6.991, 2.109, 20.133], [0.78, 0.504, 17.188], [6.156, 0.99, 22.809], [8.354, 2.738, 23.903], [3.213, 7.989, 23.74], [7.046, 6.243, 22.184], [1.956, 2.955, 17.812], [5.452, 0.906, 18.187], [1.883, 9.734, 23.782], [4.101, 8.012, 21.945], [7.047, 2.74, 22.184], [2.416, 4.74, 16.832], [8.352, 6.233, 23.899], [6.196, 4.515, 19.748], [6.17, 4.914, 15.313], [3.918, 7.69, 19.904], [9.737, 6.209, 19.396], [9.57, 4.489, 23.544], [9.002, 6.276, 15.104], [8.297, 4.744, 19.432], [3.209, 0.987, 23.73], [0.132, 2.731, 22.84], [6.501, 3.306, 13.31], [7.047, 9.741, 22.187], [8.448, 4.555, 21.631], [2.565, 6.275, 21.809], [8.352, 9.735, 23.91], [0.131, 6.236, 22.843], [0.13, 9.735, 22.852], [6.156, 7.991, 22.811], [0.843, 4.484, 24.616], [4.132, 4.449, 21.879], [4.11, 0.965, 21.994], [8.69, 1.198, 19.524], [1.856, 2.711, 19.878], [9.42, 0.033, 16.278], [9.174, 3.082, 19.016], [9.568, 7.989, 23.552], [1.279, 6.258, 20.023], [3.211, 4.491, 23.728], [0.562, 8.266, 20.14], [3.572, 1.277, 19.958], [2.773, 9.72, 21.938], [7.308, 6.839, 20.119], [2.132, 6.204, 18.238], [3.598, 7.844, 17.062], [5.16, 9.748, 21.33], [0.843, 0.989, 24.626], [8.991, 8.125, 19.786], [7.286, 5.491, 17.73], [8.145, 0.828, 17.59], [0.928, 4.36, 20.341], [1.882, 2.736, 23.777], [0.842, 7.983, 24.624], [7.748, 9.764, 20.177], [1.042, 9.84, 18.839], [2.965, 3.28, 15.418], [5.6, 8.308, 18.104], [2.608, 2.688, 21.91], [9.025, 0.236, 12.724], [3.24, 6.122, 12.87], [9.67, 9.273, 18.195], [8.791, 8.275, 13.783], [2.422, 8.41, 13.944], [7.943, 9.474, 15.485], [2.892, 9.416, 18.297], [10.174, 1.656, 15.167], [4.218, 10.233, 14.008], [3.596, 4.005, 19.826], [5.091, 2.944, 14.829], [9.944, 2.157, 12.805], [7.632, 5.15, 13.65], [5.447, 3.441, 17.256], [5.846, 2.46, 11.534], [6.248, 10.146, 16.615], [4.631, 9.86, 19.282], [0.606, 4.616, 16.081], [0.968, 6.22, 14.154], [5.498, 0.951, 15.171]]}, "structure_after_r2SCAN": {"cell_angstrom": [10.5, 10.5, 30.0], "elements": "O O Si O Si Si Si O O O O Si O O O O O O O Si O Si O Si O Si Si O O Si O Si O O O O O Si O O Si O Si Si O O Si O O O O Si Si O O O Si O Si O O O O O O O O Si O Si Si O O O O O Hf O O Hf Hf Hf O O Hf O O O O O Hf O O Hf Hf Hf Hf O O O O O Hf O Hf O O O Hf O O O O O O O Hf Hf Hf Hf Hf O Hf Hf O O O O O O Hf O O Hf O O O Hf O O Hf O O O O O O Tm O O O O Tm O Tm Tm Tm O Tm Tm Tm O O O", "tags": "10101110010010010110101010010010010000111011101000000100111001110110001011212111111121122221121212111121122121122222111111212111111121111221111111111111111111111111", "positions_angstrom": [[3.555, 1.567, 10.341], [4.858, 1.587, 7.843], [4.848, 6.665, 9.695], [4.294, 5.002, 6.921], [10.229, 5.29, 14.824], [2.89, 2.102, 11.816], [1.56, 9.149, 15.142], [9.667, 4.363, 6.326], [8.791, 8.791, 8.469], [4.064, 1.666, 12.883], [9.619, 6.216, 7.989], [8.195, 3.984, 6.946], [3.801, 5.681, 10.406], [8.882, 0.385, 5.374], [7.023, 5.058, 6.59], [6.804, 0.76, 11.171], [2.601, 3.229, 6.11], [3.095, 3.712, 11.791], [6.809, 4.151, 10.678], [2.325, 1.642, 6.211], [1.765, 8.355, 16.516], [7.65, 1.052, 6.22], [7.751, 8.86, 11.642], [9.894, 7.629, 8.725], [3.136, 6.248, 15.6], [5.708, 5.776, 7.178], [1.197, 8.036, 6.45], [9.52, 6.647, 12.587], [0.794, 8.129, 8.047], [0.125, 5.529, 6.895], [5.648, 7.499, 10.777], [8.999, 10.402, 8.475], [2.305, 1.253, 7.814], [2.243, 0.16, 15.04], [0.942, 1.291, 5.468], [7.701, 0.554, 7.772], [5.988, 5.991, 8.766], [3.509, 1.893, 8.72], [6.87, 7.115, 13.194], [5.31, 9.187, 12.702], [2.788, 5.28, 11.566], [0.524, 9.231, 5.597], [6.311, 8.147, 12.071], [2.478, 6.659, 14.152], [1.429, 1.68, 12.226], [8.339, 3.732, 8.543], [6.093, 4.929, 16.916], [3.242, 3.494, 8.73], [4.696, 9.592, 7.286], [5.389, 7.23, 6.516], [7.774, 2.646, 6.167], [4.857, 0.524, 6.585], [4.173, 8.086, 7.194], [9.251, 5.197, 10.474], [3.883, 7.493, 8.688], [3.593, 0.827, 5.602], [8.323, 3.912, 10.175], [10.494, 9.222, 14.85], [10.211, 6.22, 11.224], [1.544, 5.079, 7.555], [6.196, 0.616, 5.687], [8.957, 2.758, 11.12], [9.631, 4.094, 13.882], [10.267, 7.532, 10.28], [0.556, 6.672, 5.829], [9.128, 0.194, 10.055], [1.231, 5.587, 11.325], [10.387, 0.167, 5.954], [2.803, 8.039, 6.333], [2.924, 4.26, 7.325], [8.16, 10.459, 11.358], [10.269, 0.291, 7.565], [5.206, 2.657, 21.525], [8.75, 1.061, 21.814], [6.287, 4.432, 22.832], [4.557, 8.912, 15.803], [2.012, 6.179, 23.809], [5.221, 6.151, 21.437], [4.8, 5.853, 17.502], [5.606, 6.491, 19.307], [5.334, 2.636, 19.224], [1.496, 1.834, 15.985], [0.598, 0.916, 19.844], [8.763, 7.907, 21.852], [9.698, 0.93, 23.586], [7.146, 2.103, 20.16], [0.83, 0.45, 17.23], [6.286, 0.932, 22.839], [8.484, 2.68, 23.933], [3.342, 7.93, 23.77], [7.175, 6.184, 22.214], [1.968, 2.908, 17.859], [5.574, 0.871, 18.235], [2.013, 9.676, 23.812], [4.237, 7.951, 21.988], [7.176, 2.681, 22.214], [2.318, 4.701, 16.851], [8.482, 6.174, 23.929], [6.305, 4.47, 19.794], [6.207, 4.913, 15.331], [4.052, 7.661, 19.954], [9.837, 6.109, 19.468], [9.699, 4.43, 23.574], [8.976, 6.273, 15.075], [8.395, 4.657, 19.456], [3.338, 0.928, 23.76], [0.261, 2.672, 22.87], [6.465, 3.289, 13.332], [7.176, 9.682, 22.217], [8.571, 4.494, 21.66], [2.688, 6.227, 21.847], [8.481, 9.676, 23.94], [0.26, 6.178, 22.873], [0.26, 9.676, 22.882], [6.285, 7.932, 22.841], [0.973, 4.425, 24.646], [4.254, 4.387, 21.894], [4.234, 0.923, 22.032], [8.827, 1.158, 19.559], [1.947, 2.632, 19.905], [9.469, -0.048, 16.313], [9.344, 3.03, 19.047], [9.698, 7.93, 23.582], [1.359, 6.177, 20.09], [3.34, 4.432, 23.758], [0.652, 8.192, 20.172], [3.677, 1.229, 19.997], [2.899, 9.663, 21.98], [7.419, 6.78, 20.154], [2.204, 6.128, 18.317], [3.683, 7.783, 17.079], [5.285, 9.697, 21.38], [0.972, 0.93, 24.656], [9.103, 8.042, 19.795], [7.37, 5.447, 17.771], [8.248, 0.758, 17.658], [1.061, 4.279, 20.447], [2.011, 2.677, 23.807], [0.971, 7.924, 24.654], [7.893, 9.707, 20.234], [1.125, 9.73, 18.819], [2.95, 3.247, 15.476], [5.694, 8.285, 18.118], [2.734, 2.617, 21.954], [9.019, 0.187, 12.723], [3.302, 6.05, 12.92], [9.754, 9.146, 18.179], [8.786, 8.305, 13.726], [2.423, 8.31, 13.997], [7.97, 9.482, 15.472], [2.988, 9.352, 18.331], [10.216, 1.583, 15.198], [4.212, 10.217, 14.017], [3.71, 3.928, 19.871], [5.101, 2.93, 14.888], [9.95, 2.121, 12.839], [7.606, 5.136, 13.586], [5.546, 3.417, 17.285], [5.85, 2.505, 11.511], [6.286, 10.091, 16.623], [4.715, 9.821, 19.334], [0.508, 4.608, 16.145], [0.995, 6.085, 14.159], [5.471, 0.921, 15.217]]}, "notes_on_the_results": {"known_limit": "Where our DFT code holds a lanthanide's 4f shell in the core, it uses pslibrary's PAW files with an added f projector. That projector was set by agreement with VASP, so a repeat in VASP isn't wholly independent. "}, "run_times": ["melt and quench of 2 cells with the learned potential PET-MAD, 64 runs (164 atoms): 2,026 to 4,630 s each on 4 vCPUs (AMD EPYC, Intel Xeon).", "r²SCAN relaxation in our DFT code, 127 runs (164 atoms): 117 to 1,345 s each on 16 vCPUs (AMD EPYC, Intel Xeon).", "HSE06 single point in our DFT code, 4 runs (164 atoms): 503 to 930 s each on 16 vCPUs (AMD EPYC, Intel Xeon)."]}